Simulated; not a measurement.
{"formula": "La8Co3Ni2", "space_group": "C2/m", "property": "Bader charges", "method": {"name": "r²SCAN, with Bader's analysis of the density", "program": "our DFT code", "known_error": "In our tests on over 100 crystals, our DFT code's and VASP's mean charges of an element differed by 0.01 e in the median, and by about 0.3 e at most, in perchlorates, where our DFT code's match a calculation with all the electrons."}, "notes": ["Sites are numbered by element in the order of the structure's list, and are given only where an element's atoms differ by 0.05 e or more.", "A Bader charge is not an oxidation state: in a salt it's usually smaller, and in an alloy it also counts how the atoms share the space.", "Our own script averages the atoms' charges, and gives any maximum of the density on a bond between two like atoms of a non-metal or metalloid to those atoms.", "Electrons between the atoms, as in an electride, count as an atom's unless the density has a maximum there.", "The remaining notes are on the crystal's structure and ground state.", "r²SCAN puts the magnetic metals Cr, Fe and Co too low in energy beside many of their compounds, so one that has been made can seem unstable, most of all where that element is among its competing phases."], "structure": {"cell": {"a": 12.924, "b": 8.184, "c": 7.022, "beta": 89.64}, "sites": [["La", "4i", 0.1044, 0, 0.3315], ["La", "4i", 0.3919, 0, 0.663], ["La", "8j", 0.1283, 0.2512, 0.8415], ["Co", "2a", 0, 0, 0], ["Co", "4h", 0, 0.2644, 0.5], ["Ni", "4i", 0.2388, 0, 0.9955]], "relaxed_in": "r²SCAN", "starting_structure": "a calculated one from the Alexandria database"}, "values": {"mean_charges_e": {"La": 0.92, "Co": -1.49, "Ni": -1.43}, "charges_of_unlike_sites_e": {"La1": 0.93, "La2": 0.8, "La3": 0.98, "Co1": -1.28, "Co2": -1.59}, "mean_basin_volumes_Å3": {"La": 30.1, "Co": 25.6, "Ni": 26.7}, "electrons_outside_the_atoms_per_formula_unit": 0.04}, "ground_state": {"method": "r²SCAN", "program": "our DFT code", "energy_above_hull_meV_per_atom": 121, "magnetic_order": "none"}, "notes_on_the_results": {"notes": ["The density has maxima away from the nuclei, whose 0.04 electrons per formula unit belong to no atom."]}, "run_times": {"this_property": ["Our DFT code, r²SCAN single point with Bader charges (13 atoms, 240 k-points): 53 s on 16 vCPUs (Intel Xeon)."]}}